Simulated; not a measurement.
{"formula": "AgCd2AlO4", "space_group": "I-42m", "property": "point defect", "of": {"defect": "Co on Al's site"}, "method": {"name": "DD-RSH-CAM supercell at one k-point, with the atoms held where r²SCAN left them after a search in PBEsol, and corrected for its size", "program": "VASP 6.6.1, with our DFT code for the band gap and the permittivities, and pydefect 0.10.1 for the correction", "known_error": "Only four levels of V to Ni in semiconductors were checked, which were 0.5 eV from measured ones on average and up to 1.2."}, "notes": ["Charges from +2 to −2 were calculated, in a supercell of 64 atoms whose images lie 10.2 Å apart. There, at one mean-value k-point, away from Γ, VASP relaxed 26 defect structures with PBEsol, and then, with r²SCAN, the best at each charge that the defect held. A relaxation stops, often at its first step in the second functional, once it is predicted to gain under 4 meV more in the first or 8 meV in the second, and that gain is counted. One that runs out of steps may have up to 50 meV left. The size correction (after Kumagai and Oba) uses a static permittivity of 9.7 to 19.1 by axis.", "VASP then ran DD-RSH-CAM on three of the defect's structures and on the perfect cell, with the atoms held. Those are the states that were stable in r²SCAN or might become so, with any other spin that lay lowest in PBEsol but that neither of the two could hold, and the hybrid hasn't tested any other charge. The valence-band top is the perfect cell's highest level, moved by r²SCAN's step from its k-point to the true top, and the gap of 2.5 eV is DD-RSH-CAM's by our DFT code. DD-RSH-CAM's share of exact exchange falls from 100% at short range to 21% at long range, which is the inverse of the crystal's electronic permittivity, and is half way between at 0.4 Å.", "Where Co has a partly filled d or f shell, its levels are less sure, since its structures and spins come from semilocal functionals, and a hybrid too can misplace such a shell.", "An electron that might trap itself beside it wasn't sought. Only the nearest neighbours are listed, so longer bonds may be left out.", "In our tests on nine oxides of Zn, Cd or main-group metals, DD-RSH-CAM's gap was always wider than the measured one, by 0.7 eV on average. So this gap may be too wide, and levels may lie nearer one edge or both than is given.", "The remaining notes are on the crystal's structure and ground state.", "r²SCAN puts Cu's and Ag's filled d levels too high, so such a compound's gap is typically 0.8 to 1.5 eV too narrow, and can close."], "caution": "Some of these results are doubtful; see the notes after them.", "values": {"host_band_gap_eV": 2.46, "stable_charges": [1, 0], "transition_levels": [{"charges": "+1/0", "above_valence_band_eV": 0.43, "below_conduction_band_eV": 2.03}]}, "structure": {"cell": {"a": 5.116, "c": 8.756}, "sites": [["Ag", "2a", 0, 0, 0], ["Cd", "4d", 0, 0.5, 0.25], ["Al", "2b", 0, 0, 0.5], ["O", "8i", 0.2011, 0.2011, 0.3854]], "relaxed_in": "r²SCAN", "starting_structure": "a calculated one from the Alexandria database"}, "ground_state": {"method": "r²SCAN", "program": "our DFT code", "energy_above_hull_meV_per_atom": 93, "magnetic_order": "none"}, "notes_on_the_results": {"notes": ["As the Fermi level rises through the gap, the defect's charge goes from +1 to 0. (+1/0) lies 0.43 eV above the valence-band top and 2.03 eV below the conduction-band bottom. No negative state was found to be stable in the gap.", "Counting from the valence-band top, the study from r²SCAN's energies, in HSE06's gap of 1.4 eV, has (+1/0) at 1.16 eV. That puts (+1/0) 0.20 eV below HSE06's conduction-band bottom.", "At a charge of 0, with four unpaired electrons and 84% of the atoms' spin on one Co, it has 4 O at 1.85 Å, where Al had 4 O at 1.77 Å. At a charge of +1, with five unpaired electrons and 69% of the atoms' spin on one Co, it has 4 O at 1.81 Å, where Al had 4 O at 1.77 Å.", "At a charge of +1, DD-RSH-CAM leaves a force of 1.1 eV/Å, net of any in the perfect cell, on an atom, so that state might gain up to some tenths of an eV by relaxing."]}, "run_times": {"this_property": ["Our DFT code, r²SCAN DFPT permittivity and Born charges with their ground state (8 atoms, 300 k-points, 9×9×9 k-mesh for the density and further k-points of its own for the field's response): 65 s on 16 vCPUs (AMD EPYC).", "Our DFT code, RPA@r²SCAN dielectric matrix at one q-point with its ground state (8 atoms, 9 k-points, 1,028 empty bands, 150 eV screening cutoff): 25 s on 16 vCPUs (AMD EPYC).", "Our DFT code, DD-RSH-CAM single point (8 atoms, 147 k-points): 23 min on 16 vCPUs (AMD EPYC).", "Our DFT code, DD-RSH-CAM's screened stand-in single point with band energies (8 atoms, 147 k-points, bands at 2 k-points): 17 min on 16 vCPUs (AMD EPYC).", "Our DFT code, r²SCAN single point (8 atoms, 75 k-points): 6 s on 4 vCPUs (AMD EPYC).", "Our DFT code, HSE06 single point with band energies (8 atoms, 147 k-points, bands at 2 k-points): 8.9 min on 16 vCPUs (AMD EPYC).", "Our DFT code, r²SCAN single point with band energies (8 atoms, 6×6×6 k-mesh, bands at 4 k-points): 7 s on 4 vCPUs (AMD EPYC).", "Our DFT code, r²SCAN DFPT Γ-point phonons, permittivity and Born charges with their ground state (8 atoms, 300 k-points, 9×9×9 k-mesh for the density and further k-points of its own for the field's response): 67 s on 16 vCPUs (AMD EPYC).", "Our DFT code, r²SCAN DFPT Γ-point phonons with their ground state (8 atoms, 12×12×12 k-mesh): 79 s on 16 vCPUs (AMD EPYC).", "pydefect, finite-size charge corrections, 31 runs: 2 to 3 s each on 4 vCPUs (AMD EPYC), summing to 79 s.", "Its runs, timed or not, include those on the perfect crystal, and the semilocal search for the defect's structures."]}}